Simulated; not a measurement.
{"formula": "BiNbO4", "space_group": "C2", "property": "lattice thermal conductivity", "of": {"temperature_K": 300}, "method": {"name": "harmonic phonons by finite displacements in r²SCAN", "program": "Our DFT code for the forces and phonopy 4.13 for the interpolation, with our own scripts for the force constants and sums", "known_error": "In our tests of r²SCAN, 11 of 136 crystals with a measured structure had an imaginary mode, and in 7 crystals whose lowest mode was at 20i to 73i cm⁻¹, VASP's lay within 9 cm⁻¹ of it."}, "notes": ["Wavevectors q are in the reciprocal axes of the conventional cell.", "The vibrations are calculated without spin–orbit coupling, which can shift them with such heavy atoms.", "The remaining notes are on the crystal's structure and ground state.", "With spin–orbit coupling a gap in r²SCAN is usually too narrow, so it needn't be nearer the real one than the gap without."], "caution": "Some of these results are doubtful; see the notes after them.", "structure": {"cell": {"a": 6.081, "b": 5.625, "c": 5.816, "beta": 111.22}, "sites": [["Bi", "2a", 0, 0, 0], ["Nb", "2b", 0, 0.3713, 0.5], ["O", "4c", 0.1348, 0.2892, 0.8487], ["O", "4c", 0.2472, 0.0778, 0.4513]], "relaxed_in": "r²SCAN", "starting_structure": "a calculated one from the Alexandria database"}, "values": {"conductivity_W_per_m_K": null}, "ground_state": {"method": "r²SCAN", "program": "our DFT code", "energy_above_hull_meV_per_atom": 105, "magnetic_order": "none"}, "notes_on_the_results": {"notes": ["No conductivity was calculated, since the Boltzmann equation needs every phonon to be real.", "There are imaginary modes at 4 of the 10 wavevectors that were calculated. The lowest calculated mode is 64i cm⁻¹ at the zone-boundary point q = (1, 0, 0). It has 65% of its kinetic energy on Bi and 31% on O. O moves furthest. So the crystal would distort at 0 K, unless zero-point motion prevents it. Heat can make such a structure stable, which harmonic phonons can't show.", "The remaining notes are on the crystal's structure and ground state.", "The crystal lies 105 meV per atom above another structure of this formula, a measured one (COD 1532718) in space group Pnna.", "Without spin–orbit coupling, a wide gap in r²SCAN of an oxide of Bi is typically within about 10% of the measured edge of absorption."]}, "run_times": {"this_property": ["Our DFT code, r²SCAN single point, 85 runs: from 8 s (6 atoms, 192 k-points) to 42 s (12 atoms, 96 k-points) on 4 vCPUs, summing to 29 min.", "Our DFT code, r²SCAN single point, 37 runs (24 atoms, 48 k-points): 10 to 17 s each on 16 vCPUs, summing to 7.9 min.", "Our DFT code, r²SCAN DFPT permittivity and Born charges with their ground state (6 atoms, 96 k-points, further k-points of its own for the field's response): 19 s on 4 vCPUs (AMD EPYC).", "phonopy, phonon spectrum and thermal properties from given force constants (6 atoms): 3 s on 4 vCPUs (AMD EPYC).", "phonopy, phonon density of states from given force constants (6 atoms): 2 s on 4 vCPUs (AMD EPYC).", "Together these used 4.1 vCPU-hours."]}}